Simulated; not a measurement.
{"formula": "K4Ru2OCl10", "space_group": "I4/mmm", "property": "surface energy and band edges", "of": {"face": "(1 0 3)", "terminations": ["K, with Cl at 0.08 Å, 2 Cl at 0.75 Å, Ru at 1.90 Å and 2 Cl at 2.84 Å beneath it as cut", "K, with Cl at 0.08 Å, 2 Cl at 0.75 Å, K at 1.10 Å, Ru at 1.90 Å and 2 Cl at 2.84 Å beneath it as cut"]}, "method": {"name": "r²SCAN+rVV10 on a slab", "program": "dft"}, "notes": ["The cut isn't flat, but goes round some atoms.", "The cut breaks 23.1 K–Cl (3.15 to 3.53 Å) and 1.0 K–O (3.53 Å) bonds per nm², for the two new faces together.", "The slab's two sides differ, so its energy and stress are their means, and any pair of numbers is in the order of the terminations.", "The slab is bare and stoichiometric. A learned potential (PET-OMat) chose its cut."], "caution": "Some of these results are doubtful; see the notes after them.", "structure": {"cell": {"a": 7.055, "c": 16.827}, "sites": [["K", "4c", 0, 0.5, 0], ["K", "4d", 0, 0.5, 0.25], ["Ru", "4e", 0, 0, 0.1059], ["O", "2a", 0, 0, 0], ["Cl", "4e", 0, 0, 0.2436], ["Cl", "16m", 0.2381, 0.2381, 0.114]], "relaxed_in": "r²SCAN+rVV10", "starting_structure": "a calculated one from the Materials Project", "slab": {"atoms": 85, "thickness_A": 22.0, "surface_cell": {"a": 7.05, "b": 13.97, "gamma": 104.6}}}, "values": {"mean_surface_energy_J_per_m2": null, "ionisation_energy_eV": null, "electron_affinity_eV": null}, "ground_state": {"method": "r²SCAN+rVV10", "program": "dft", "energy_above_hull_meV_per_atom": 0, "magnetic_order": "none"}, "notes_on_the_results": {"notes": ["As cut, the slab has an electric field inside, from a polar cut or from charge that passes between its sides, and it wasn't relaxed. Another termination of this face needn't have one. Such a field tilts a slab's levels, and makes its energy depend on its thickness. So its figures are unreliable, and none is given as a value.", "The remaining notes are on the crystal's structure and ground state.", "At its size, the gap in r²SCAN+rVV10 is typically 20 to 40% too narrow, by our tests, and can be under half the real one."], "on_the_method": {"known_error": "None applies, since it gives no value."}}, "run_times": {"this_property": ["The learned potential PET-OMat, first guess at the structure, which DFT may not use (17 atoms): 12 s on 4 vCPUs (AMD EPYC).", "The learned potential PET-OMat, screening and relaxations of candidate slabs, 3 runs (at most 128 atoms): from 85 s (1 face) to 10 min (12 faces) on 16 vCPUs, summing to 16 min.", "r²SCAN+rVV10 single point, 19 runs: from 18 s (34 atoms, 9 k-points, cell with vacuum) to 13 min (170 atoms, 16 k-points, cell with vacuum) on 16 vCPUs (AMD EPYC), summing to 42 min.", "r²SCAN+rVV10 single point, 3 runs (17 atoms): from 14 s (4×4×4 k-mesh) to 36 s (128 k-points) on 4 vCPUs (AMD EPYC), summing to 82 s.", "r²SCAN+rVV10 relaxation in a fixed cell, 7 runs (cell with vacuum): from 29 s (34 atoms, 16 k-points, 7 steps) to 12 min (170 atoms, 12 k-points, 6 steps) on 16 vCPUs (AMD EPYC), summing to 22 min.", "r²SCAN+rVV10 single point with band energies, 3 runs (cell with vacuum): from 47 s (51 atoms, 16 k-points, bands at 16 k-points) to 12 min (170 atoms, 16 k-points, bands at 10 k-points) on 16 vCPUs (AMD EPYC), summing to 16 min.", "r²SCAN+rVV10 single point with band energies, 2 runs (17 atoms, bands at 1 k-point): 9 s (32 k-points) and 15 s (75 k-points) on 4 vCPUs (AMD EPYC).", "HSE06 single point with band energies (17 atoms, 32 k-points, bands at 1 k-point): 26 s on 16 vCPUs (AMD EPYC).", "HSE06 single point, 3 runs (cell with vacuum): from 76 s (34 atoms, 9 k-points) to 11 min (102 atoms, 3 k-points) on 16 vCPUs (AMD EPYC), summing to 16 min.", "Together these used 30 vCPU-hours.", "These runs were for 6 cuts of its faces together."]}}